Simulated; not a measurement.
{"formula": "C9H10N2S", "space_group": "P-1", "property": "relaxed structure and formation energy", "method": {"name": "r²SCAN+rVV10", "program": "dft", "known_error": "On molecular and organic crystals with hydrogen in our tests, none with a Hubbard U, it put 14 formation energies 0.1 eV per atom below their measured enthalpies, and made volumes 5% too small, on average. Its competing phases and elements may have used any of our builds. Put on one zero, their energies agreed within 0.13 meV per atom in nine of ten, but about one magnetic run in fifty ended in another state."}, "notes": ["The hull is built from a list of measured and predicted phases of these elements, in the same method. Most of those were relaxed by a learned potential and then loosely by DFT, which in a few left the potential's cell as it was.", "The formation energy leaves out zero-point energy, which matters with so much hydrogen.", "The cohesive energy is relative to free atoms, and not to free molecules.", "An organic compound can lie far above the hull and still keep, since its bonds change only over high barriers.", "The groups are judged by their atoms' distances, and leave out bonds to metals.", "A label such as C1 counts that element's sites, in the structure's order.", "The formation energy is relative to graphite, H₂ molecules, N₂ molecules and orthorhombic S₈.", "Our list of phases has no other structure of this formula, so none was compared.", "In a crystal of molecules, the gap in r²SCAN+rVV10 was typically 35 to 45% narrower than by G₀W₀ in our tests."], "structure": {"cell": {"a": 6.698, "b": 6.986, "c": 9.426, "alpha": 89.45, "beta": 86.11, "gamma": 65.29}, "sites": [["C", "2i", 0.0052, 0.2544, 0.1767], ["C", "2i", 0.0062, 0.7426, 0.5577], ["C", "2i", 0.0754, 0.7765, 0.3204], ["C", "2i", 0.1364, 0.1901, 0.7102], ["C", "2i", 0.1697, 0.6839, 0.9289], ["C", "2i", 0.2089, 0.2295, 0.4614], ["C", "2i", 0.2801, 0.194, 0.5977], ["C", "2i", 0.3388, 0.6279, 0.6938], ["C", "2i", 0.3837, 0.5479, 0.8437], ["H", "2i", 0.1279, 0.6053, 0.019], ["H", "2i", 0.194, 0.7789, 0.2367], ["H", "2i", 0.1734, 0.8293, 0.9697], ["H", "2i", 0.1873, 0.1623, 0.8183], ["H", "2i", 0.3146, 0.2352, 0.3715], ["H", "2i", 0.38, 0.7618, 0.6732], ["H", "2i", 0.4218, 0.5096, 0.6103], ["H", "2i", 0.4133, 0.3817, 0.8491], ["H", "2i", 0.4475, 0.1692, 0.6156], ["H", "2i", 0.4739, 0.4343, 0.1202], ["N", "2i", 0.0969, 0.7038, 0.6913], ["N", "2i", 0.1468, 0.7439, 0.451], ["S", "2i", 0.2726, 0.1434, 0.1252]], "relaxed_in": "r²SCAN+rVV10", "before_relaxation": {"source": "a measured one from the Crystallography Open Database", "space_group": "P-1", "cell": {"a": 6.85, "b": 7.325, "c": 9.574, "alpha": 87.96, "beta": 85.3, "gamma": 64.71}, "sites": [["C", "2i", 0.0012, 0.2535, 0.1781], ["C", "2i", 0.0044, 0.7436, 0.56], ["C", "2i", 0.0642, 0.7801, 0.3256], ["C", "2i", 0.1406, 0.1922, 0.7005], ["C", "2i", 0.1728, 0.6861, 0.9236], ["C", "2i", 0.204, 0.2335, 0.4558], ["C", "2i", 0.2768, 0.1998, 0.5887], ["C", "2i", 0.3355, 0.6305, 0.6907], ["C", "2i", 0.3814, 0.5565, 0.8392], ["H", "2i", 0.1444, 0.61, 0.0013], ["H", "2i", 0.1562, 0.784, 0.2497], ["H", "2i", 0.1808, 0.8043, 0.9603], ["H", "2i", 0.186, 0.1691, 0.791], ["H", "2i", 0.2926, 0.2406, 0.3788], ["H", "2i", 0.3799, 0.738, 0.6683], ["H", "2i", 0.4093, 0.5216, 0.6239], ["H", "2i", 0.4127, 0.4144, 0.8475], ["H", "2i", 0.4165, 0.1824, 0.6025], ["H", "2i", 0.4975, 0.4235, 0.1304], ["N", "2i", 0.0978, 0.7054, 0.6911], ["N", "2i", 0.1405, 0.748, 0.4529], ["S", "2i", 0.2619, 0.1458, 0.1256]]}}, "values": {"formation_energy_eV_per_atom": -0.034, "energy_above_hull_meV_per_atom": 184, "cohesive_energy_eV_per_atom": 4.83, "band_gap_eV": 2.61, "gap_is_direct": false, "least_direct_gap_eV": 2.65, "density_g_per_cm3": 1.48, "volume_Å3_per_atom": 9.08, "magnetic_order": "none", "covalent_groups_of_non_metals_per_formula_unit": {"C9H10N2S": 1}, "dimensions_of_bonding": 0, "is_polar": false, "nearest_neighbours_Å": {"C–H": 1.08, "C–N": 1.33, "C–S": 1.67}, "neighbours": {"C1": "1 N at 1.35 Å, 1 C at 1.51 Å and 1 S at 1.67 Å", "C2": "2 N at 1.33 and 1.41 Å and 1 C at 1.40 Å", "C3": "1 H at 1.09 Å, 1 N at 1.33 Å and 1 C at 1.39 Å (N–C–C 124°)", "C4, C6 and C7": "1 H at 1.08 to 1.09 Å and 2 C at 1.38 to 1.40 Å (C–C–C 118 to 120°)", "C5 and C9": "2 H at 1.09 to 1.10 Å (108 to 109° apart) and 2 C at 1.51 to 1.52 Å (C–C–C 103 to 105°)", "C8": "2 H at 1.09 Å (108° apart), 1 N at 1.48 Å and 1 C at 1.52 Å (N–C–C 103°)", "H1, H2, H3, H4, H5, H6, H7, H8, H9 and H10": "1 C at 1.08 to 1.10 Å", "N1": "3 C (1 at 1.35, 1 at 1.41 and 1 at 1.48 Å)", "N2": "2 C at 1.33 Å (118° apart)", "S": "1 C at 1.67 Å"}, "lowest_mixture_of_other_formulas": [{"formula": "(NH4)2S", "space_group": "Fm-3m", "share_of_atoms": 0.5, "formation_energy_eV_per_atom": -0.377, "structure_is_from": "OQMD"}, {"formula": "C", "share_of_atoms": 0.386}, {"formula": "CH4", "space_group": "I-43m", "share_of_atoms": 0.114, "formation_energy_eV_per_atom": -0.258, "structure_is_from": "the Materials Project"}], "energy_above_that_mixture_meV_per_atom": 184}, "measured": ["Measured at an unlisted temperature: a = 6.850 Å, b = 7.325 Å, c = 9.574 Å, α = 87.96°, β = 85.30° and γ = 64.71° (Datt et al., Acta Crystallographica E, 2004; COD 2204686). The relaxed volume is 7.7% smaller. In the measured cell, the relaxed fractional coordinates put every atom but H within 0.10 Å of its measured place, and every H within 0.27 Å. A measured place of H is often rough, above all where it was found with X-rays, which hardly see H and put it too near the atom that it is bonded to.", "Measured: volume 9.84 Å³/atom (293 K, diffraction)."], "notes_on_the_results": {"notes": ["DFT reaches this structure both by itself and after a learned potential has taken the relaxation's first steps. No distortion of lower symmetry was looked for, except any that an order of spins or orbitals brings, so the crystal may be unstable against one.", "Its volume ends 8% smaller than in the measured structure from which it began. The calculation leaves out thermal and zero-point expansion.", "The strongest bonds, judged by their lengths, form separate C₉H₁₀N₂S groups, and the shortest contact between those is H–H at 2.07 Å. Between atoms other than H it is C–N at 3.29 Å.", "No moments survive from a start with parallel spins.", "The band gap is indirect, from the zone-boundary point k = (0.5, 0, 0) to the zone-boundary point k = (0.5, 0, 0.5). The least direct gap lies at a point near k = (0.53, 0.15, 0.25). Here k is in the reciprocal axes of the conventional cell."]}, "run_times": {"relaxation_and_ground_state": ["The learned potential PET-MAD, first guess at the structure, which DFT may not use (44 atoms): 27 s on 4 vCPUs (AMD EPYC).", "r²SCAN+rVV10 single point, 2 runs (44 atoms, 24 k-points, spin-polarised): 11 to 13 s each on 16 vCPUs (AMD EPYC).", "r²SCAN+rVV10 relaxation, 5 runs (44 atoms): from 10 s (24 k-points, 2 steps) to 27 s (24 k-points, 15 steps) on 16 vCPUs (AMD EPYC), summing to 99 s.", "r²SCAN+rVV10 single point with band energies, 3 runs (44 atoms, 24 k-points): from 8 s (bands at 44 k-points) to 11 s (bands at 15 k-points) on 16 vCPUs (AMD EPYC), summing to 29 s.", "Together these used 42 vCPU-minutes."]}}